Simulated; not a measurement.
{"formula": "FeRhPtCu", "space_group": "F-43m", "property": "Bader charges", "method": {"name": "r²SCAN, with Bader's analysis of the density", "program": "our DFT code", "known_error": "In our tests on over 100 crystals, our DFT code's and VASP's mean charges of an element differed by 0.01 e in the median, and by about 0.3 e at most, in perchlorates, where our DFT code's match a calculation with all the electrons."}, "notes": ["A Bader charge is not an oxidation state: in a salt it's usually smaller, and in an alloy it also counts how the atoms share the space.", "Our own script averages the atoms' charges, and gives any maximum of the density on a bond between two like atoms of a non-metal or metalloid to those atoms.", "Electrons between the atoms, as in an electride, count as an atom's unless the density has a maximum there.", "The values leave out spin–orbit coupling.", "The remaining notes are on the crystal's structure and ground state.", "r²SCAN puts the magnetic metals Cr, Fe and Co too low in energy beside many of their compounds, so one that has been made can seem unstable, most of all where that element is among its competing phases.", "The magnetic orders were compared without spin–orbit coupling, which is strong on Rh, and can change which is lowest.", "r²SCAN can give a metal moments that are too large, or that the real one lacks, and can choose the wrong order."], "structure": {"cell": {"a": 5.971}, "sites": [["Fe", "4a", 0, 0, 0], ["Rh", "4c", 0.25, 0.25, 0.25], ["Pt", "4d", 0.75, 0.75, 0.75], ["Cu", "4b", 0.5, 0.5, 0.5]], "relaxed_in": "r²SCAN", "starting_structure": "a calculated one from the Alexandria database"}, "values": {"mean_charges_e": {"Fe": 0.85, "Rh": -0.3, "Pt": -0.81, "Cu": 0.26}, "mean_basin_volumes_Å3": {"Fe": 9.7, "Rh": 15.4, "Pt": 18.0, "Cu": 10.2}}, "ground_state": {"method": "r²SCAN", "program": "our DFT code", "energy_above_hull_meV_per_atom": 8, "magnetic_order": "ferromagnetic"}, "run_times": {"this_property": ["Our DFT code, r²SCAN single point with Bader charges (4 atoms, 16×16×16 k-mesh, spin-polarised): 54 s on 4 vCPUs (AMD EPYC)."]}}